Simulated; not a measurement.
{"formula": "Mn2FeRh3", "space_group": "P4/mmm", "property": "electric field gradients and quadrupole couplings", "method": {"name": "r²SCAN", "program": "dft", "known_error": "In our tests on 74 crystals, none a known magnet or with a U, 83 quadrupole couplings lay typically 10% from the measured ones, but small ones can be far off, and in four salts with nearly degenerate d orbitals Fe's Mössbauer splittings were mostly 1.6 to 3 times too large."}, "notes": ["The gradients are for atoms at rest. Vzz is the tensor's principal value of largest size. A coupling is the size of eQVzz/h, for the isotope's tabulated quadrupole moment Q (Stone, IAEA, INDC(NDS)-0833, 2021). A site's number counts its element's sites in the structure's order.", "The gradients are those of the magnetic state, whose order, uneven filling of the orbitals or slight distortion can give a site a gradient or an asymmetry that the structure's symmetry forbids. Where it makes a site's atoms differ, the largest is given. An NQR line leaves out the hyperfine field of that order, which would split it.", "The remaining notes are on the crystal's structure and ground state.", "r²SCAN puts the magnetic metals Cr, Fe and Co too low in energy beside many of their compounds, so one that has been made can seem unstable, most of all where that element is among its competing phases.", "r²SCAN can give a metal moments that are too large, or that the real one lacks, and can choose the wrong order.", "r²SCAN's large moments on Mn made several metals' volumes over 5% too large in our tests."], "caution": "Some of these results are doubtful; see the notes after them.", "structure": {"cell": {"a": 3.019, "c": 9.082}, "sites": [["Mn", "2g", 0, 0, 0.3341], ["Fe", "1a", 0, 0, 0], ["Rh", "1d", 0.5, 0.5, 0.5], ["Rh", "2h", 0.5, 0.5, 0.1601]], "relaxed_in": "r²SCAN", "starting_structure": "a guess, made by putting other elements into another crystal's structure, and relaxing or resizing it with learned potentials"}, "values": {"sites": {"Mn": {"Vzz_1e21_V_per_m2": -0.34, "asymmetry": 0.0, "Vzz_axis": "along c", "isotope": "55Mn", "quadrupole_coupling_size_MHz": 2.72, "highest_NQR_line_MHz": 0.815}, "Fe": {"Vzz_1e21_V_per_m2": 0.44, "asymmetry": 0.0}, "Rh1": {"Vzz_1e21_V_per_m2": 0.32, "asymmetry": 0.0}, "Rh2": {"Vzz_1e21_V_per_m2": -0.81, "asymmetry": 0.0}}}, "ground_state": {"method": "r²SCAN", "program": "dft", "energy_above_hull_meV_per_atom": 6, "magnetic_order": "ferromagnetic"}, "notes_on_the_results": {"notes": ["By Löwdin's projections, Mn's d orbitals hold 5.52 electrons, and dxy + dx²−y² − (dxz + dyz)/2 − dz² is −0.01, with z along the axis of Vzz. These counts move charge from anions to cations, so they compare only between sites with like neighbours, and to about 0.03 electron. A positive imbalance makes Vzz more positive, but uneven p orbitals, which aren't counted, often outweigh it.", "At Fe, Rh1 and Rh2, a coarser mesh of k-points may change the gradient by up to a quarter, or by 0.04 × 10²¹ V/m² where it is small.", "The remaining notes are on the crystal's structure and ground state.", "The ground state leaves out spin–orbit coupling, which is strong on Rh, and can change or remove the moments, and with them the order and any gap."]}, "run_times": {"this_property": ["r²SCAN single point with electric field gradients, 2 runs (6 atoms, spin-polarised): 31 s (2,250 k-points) and 49 s (4,704 k-points) on 16 vCPUs (AMD EPYC).", "r²SCAN single point (6 atoms, 1,024 k-points, spin-polarised): 71 s on 4 vCPUs (AMD EPYC).", "Together these used 26 vCPU-minutes."]}}